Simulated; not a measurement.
{"formula": "YCuO3", "space_group": "Pnma", "property": "orbital make-up of the electronic states", "method": {"name": "r²SCAN, with Löwdin's projections of the states", "program": "our DFT code", "known_error": "In our tests on 61 crystals, our DFT code and VASP agreed within 0.05 eV on a centre and 1 point on a share nine times in ten, but another choice of orbitals often changes a share by 10 to 60% of itself, and typically moves a centre by 0.1 eV, or by 0.3 for an early metal's d and 0.7 for a metal's p."}, "notes": ["Our DFT code projects the states on free atoms' orbitals, made orthogonal by Löwdin's method, and our own script averages over energy, so counts and shares are approximate.", "A shell's centre is the mean energy of the middle 80% of its filled states, over all its element's atoms, and its marks are the means around their 10% and 90% points. Its count includes its share of the bonds, so a formally empty shell has one too.", "What a shell has below the lowest energy that is counted, as in the 2s bands of N, O and F, is left out, so its count can be short.", "Energies are from the valence-band top, and states are counted down to −12 eV. A shell may have gaps between its marks, so its centre is a mean and needn't be a level. Weight in a distant band can pull a mark far out, and the centre too.", "The shares of the highest filled and the lowest empty state are means over any states that are degenerate with them. Those within 0.3 eV can differ, since a flatter band nearby can outweigh that state.", "The rest of the states lies in shells that aren't named, such as most elements' outer s, or in no orbital, as between the atoms. Most metals' empty p shells aren't projected on, so their neighbours' counts and shares take in part of that weight.", "The d shell of Y is wide enough to take in part of the neighbours' states, so its weight in the filled states can be too high."], "caution": "The crystal's structure or ground state is in some doubt; see the notes after the results.", "structure": {"cell": {"a": 6.22, "b": 6.959, "c": 5.199}, "sites": [["Y", "4c", 0.1039, 0.25, 0.4757], ["Cu", "4a", 0, 0, 0], ["O", "4c", 0.4555, 0.25, 0.6192], ["O", "8d", 0.155, 0.5495, 0.7074]], "relaxed_in": "r²SCAN", "starting_structure": "a calculated one from the Materials Project"}, "values": {"filled_shells": {"Y 4d": {"electrons_per_atom": 1.1, "centre_eV": -2.93, "lower_mark_eV": -5.2, "upper_mark_eV": -0.9}, "Cu 3d": {"electrons_per_atom": 9.0, "centre_eV": -2.97, "lower_mark_eV": -5.1, "upper_mark_eV": -0.8}, "O 2p": {"electrons_per_atom": 4.9, "centre_eV": -2.48, "lower_mark_eV": -5.1, "upper_mark_eV": -0.5}}, "shares_within_0.3_eV_of_the_valence_band_top_percent": {"O 2p": 68, "Cu 3d": 27, "Y 4d": 2, "the rest": 3}, "shares_within_0.3_eV_of_the_conduction_band_bottom_percent": {"O 2p": 49, "Cu 3d": 40, "Y 4d": 4, "the rest": 7}, "shares_of_the_highest_filled_state_percent": {"O 2p": 72, "Cu 3d": 24, "Y 4d": 1, "the rest": 3}, "shares_of_the_lowest_empty_state_percent": {"O 2p": 45, "Cu 3d": 42, "Y 4d": 5, "the rest": 8}}, "ground_state": {"method": "r²SCAN", "program": "our DFT code", "energy_above_hull_meV_per_atom": 31, "magnetic_order": "none"}, "notes_on_the_results": {"notes": ["The remaining notes are on the crystal's structure and ground state.", "Another structure of this formula, one from Alexandria in space group Pbcm, lies 23 meV per atom below the crystal.", "In r²SCAN, a gap as narrow as this crystal's is often half the real one, or less."]}, "run_times": {"this_property": ["Our DFT code, r²SCAN single point with density of states (20 atoms, 150 k-points, 792-point k-mesh for the density of states): 24 s on 16 vCPUs (AMD EPYC)."]}}